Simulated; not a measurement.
{"formula": "Ta3B4", "space_group": "Immm", "property": "lattice thermal conductivity", "of": {"temperature_K": 300}, "method": {"name": "the phonons' Boltzmann equation with three-phonon, four-phonon and isotope scattering but none by electrons, and wave-like tunnelling between branches, on forces from r²SCAN", "program": "The DFT code, phono3py 4.13 and FourPhonon 1.3, with our own scripts for the force constants", "known_error": "In our test on six metals, against the lattice's part in published calculations that have the electrons' scattering, three came within 15% and three were about 2 to 4 times too high, and four carbides and nitrides that we checked for their high values were 4 to 9 times too high."}, "notes": ["The conductivity is a mean over directions, for the perfect lattice as it is at 0 K, whether or not that survives to this temperature.", "The force constants were fitted to the forces in 148 randomly displaced supercells, without the long-range forces of Born charges, which need a gap.", "In r²SCAN the crystal has no gap, or one of under 0.1 eV. Heat that electrons carry, which is most of a good metal's, is left out, and so is their scattering of phonons. In our test, InAs, InSb and black phosphorus, whose calculated gaps are under 0.1 eV, came within 13% of their measured conductivities. Cu, TiC and θ-TaN came within 15% of the lattice's part in published calculations that have that scattering, but W was 4 times as high. Al was about 2 to 3.5 times as high as published even without it. TiN, HfN, TaC and NbC, which were checked for their high values, were 4 to 9 times as high as published lattice parts.", "The strongest bonds set the cubic forces' share, which says little of a loosely held atom.", "The carriers' medians are weighted by the heat that each mode carries, and that of the free path needn't be the product of the other two. These medians follow whichever modes still carry the heat, so more scattering can raise them.", "Branches are counted from the lowest at each wavevector.", "The phonons' mesh has 1,530 wavevectors, and a listed mode's share of the heat is that of all its equivalent wavevectors together. The modes nearest Γ also stand for the longer waves that the mesh misses, so their shares, and those of the lowest frequencies, depend on the mesh.", "The grains' walls are taken to scatter every phonon.", "The heat capacity and the diffusivity too are the vibrations' alone.", "The supercells' electrons are smeared by 0.2 eV, which weakens any anomaly that comes from the Fermi surface.", "Wavevectors q are in the reciprocal axes of the conventional cell.", "The values leave out spin–orbit coupling."], "values": {"conductivity_W_per_m_K": 57, "conductivity_by_axis_W_per_m_K": {"a": 71, "b": 56, "c": 45}, "isotopically_pure_conductivity_W_per_m_K": 58, "conductivity_in_100_nm_grains_W_per_m_K": 24, "lattice_thermal_diffusivity_mm2_per_s": 20, "isochoric_heat_capacity_MJ_per_m3_K": 2.84, "heat_carriers": {"median_free_path_nm": 150, "median_speed_km_per_s": 3.0, "median_lifetime_ps": 51, "percent_of_heat_capacity_that_carries_half_the_heat": 2.9}, "frequency_below_which_heat_is_carried_cm-1": {"50%": 117, "90%": 176}, "percent_of_heat_by_frequency_cm-1": {"0 to 60": 13, "60 to 80": 12, "80 to 100": 13, "100 to 120": 14, "120 to 140": 16, "140 to 160": 14, "160 to 180": 10, "180 to 200": 5, "over 200": 3}, "percent_of_heat_by_branch": {"1": 27, "2": 17, "3": 28, "4": 6, "5": 8, "6": 3, "7 to 21": 10}, "modes_that_carry_the_most_heat": [{"branch": 3, "at": "q = (1/17, 0, 0)", "equivalent_wavevectors": 2, "frequency_cm-1": 41, "speed_km_per_s": 6.4, "lifetime_ps": 200, "percent_of_heat": 1.8}, {"branch": 3, "at": "q = (0, 1/15, 0)", "equivalent_wavevectors": 2, "frequency_cm-1": 42, "speed_km_per_s": 6.0, "lifetime_ps": 160, "percent_of_heat": 1.4}, {"branch": 3, "at": "q = (1/17, 1/15, 1/3)", "equivalent_wavevectors": 8, "frequency_cm-1": 80, "speed_km_per_s": 6.0, "lifetime_ps": 46, "percent_of_heat": 1.3}, {"branch": 3, "at": "q = (0, 0, 1/3)", "equivalent_wavevectors": 2, "frequency_cm-1": 51, "speed_km_per_s": 6.3, "lifetime_ps": 100, "percent_of_heat": 1.3}, {"branch": 3, "at": "q = (0, 1/15, 1/3)", "equivalent_wavevectors": 4, "frequency_cm-1": 69, "speed_km_per_s": 6.2, "lifetime_ps": 62, "percent_of_heat": 1.1}, {"branch": 3, "at": "q = (1/17, 0, 1/3)", "equivalent_wavevectors": 4, "frequency_cm-1": 65, "speed_km_per_s": 6.2, "lifetime_ps": 60, "percent_of_heat": 1.1}, {"branch": 3, "at": "q = (0, 2/15, 0)", "equivalent_wavevectors": 2, "frequency_cm-1": 80, "speed_km_per_s": 5.3, "lifetime_ps": 200, "percent_of_heat": 1.0}, {"branch": 3, "at": "q = (1/17, 1/15, 0)", "equivalent_wavevectors": 4, "frequency_cm-1": 62, "speed_km_per_s": 6.3, "lifetime_ps": 54, "percent_of_heat": 0.9}], "heat_capacity_weighted_anharmonic_linewidth_percent_of_frequency": 0.44, "cubic_forces_at_classical_thermal_displacements_percent_of_harmonic": 11, "four_phonon_percent_of_heat_carrying_phonons_scattering": 3, "tunnelling_percent_of_conductivity": 0}, "structure": {"cell": {"a": 3.134, "b": 3.285, "c": 14.01}, "sites": [["Ta", "2a", 0, 0, 0], ["Ta", "4j", 0.5, 0, 0.1852], ["B", "4i", 0, 0, 0.4358], ["B", "4j", 0.5, 0, 0.3666]], "relaxed_in": "r²SCAN", "starting_structure": "a calculated one from the Materials Project"}, "ground_state": {"method": "r²SCAN", "program": "dft", "energy_above_hull_meV_per_atom": 0, "magnetic_order": "none"}, "notes_on_the_results": {"notes": ["The conductivity would be 4% higher without four-phonon scattering, and 7% lower in the relaxation-time approximation.", "Our own correction for the longest sound waves, which phono3py's mesh samples poorly, gives 7% of the conductivity.", "A separate calculation of its harmonic spectrum, by frozen waves, found no imaginary mode at its own wavevectors."]}, "run_times": {"this_property": ["Drawing of randomly displaced supercells: 1 s on 4 vCPUs (AMD EPYC).", "r²SCAN single point, 152 runs: from 6 s (21 atoms, 72 k-points) to 45 s (35 atoms, 4×4×4 k-mesh) on 16 vCPUs, summing to 32 min.", "phono3py and FourPhonon, phonon Boltzmann transport with three-phonon scattering and randomly sampled four-phonon processes, after a fit of force constants to given forces (7 atoms, 1,530 three-phonon q-points): 3.6 min on 16 vCPUs (Intel Xeon).", "Together these used 9.5 vCPU-hours."]}}